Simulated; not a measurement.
{"material": "amorphous B₀.₈Sn₀.₂O₁.₆ on 4H-SiC", "family": "amorphous insulators on GaN and silicon carbide", "design": {"channel": "4H-SiC", "host": "B", "guest": "Sn", "share": 0.2, "nitrogen": 0}, "what": "one periodic stack of amorphous B₀.₈Sn₀.₂O₁.₆ and 4H-SiC(0001), with two interfaces", "formula": "Sn9B36C120H24O84Si120", "method": "Quenched from the melt with the learned potential PET-MAD, and partly relaxed in r²SCAN with the channel's inner planes held. The barriers use this stack's line-up, HSE06 edges for the channel, and dielectric-dependent PBE0 edges for the vibrating glass. The channel is two mirrored halves, whose backs are capped with hydrogen and face each other across a gap.", "check_against_measurements": {"summary": "Barriers for holes were compared with 18 photoemission values from three groups, mostly of simple oxides on GaN. A change of insulator within one group's values was 0.63 eV off, against 1.03 eV for predicting no change, but among the metal oxides alone it was hardly better than predicting no change. Barriers for electrons failed the same check (1.6 eV off, no better than no change), and oxynitrides, the interface's own dipole and the other properties are unchecked.", "properties": {"barrier for holes": {"bar": "missed, with an error in a change of 0.63 eV, where 0.5 was allowed and predicting no change gives 1.03", "least_change_taken_as_resolved": "0.65 eV"}}, "failed": {"barrier for electrons": "an error in a change of 1.63 eV, against a bar of 0.50 and 1.60 for predicting no change"}}, "known_limit": "Against 12 measured cases on GaN and SiC, ten of this method's conduction edges were within about 0.8 eV, as often high as low. MgO's was about 3 eV too low, and that of an oxide of Al and Ti 1.5 eV too high. So a change in the barrier for electrons between insulators was no better than predicting none.", "caveats": ["By our own rule, a cell is partly crystallised if its cations' strongest Bragg peak is over half a perfect crystal's. Glassy ones have 0.15 to 0.4 of it, and some lie between.", "The hybrid's gaps of these glasses can miss those of real films by about 2 eV either way. Silica's is 9.9 eV against a measured 8.9 (Afanas'ev and Stesmans, 2000), and MgO's barriers on GaN are 2.3 eV for holes and 0.1 for electrons, against a measured 1.2 and 2.8 (Supardan and colleagues, 2019)."], "quench_ps": 13.8, "partly_crystallised": false, "strongest_bragg_peak_of_the_cations": 0.181, "barriers_ev": {"electrons": null, "holes": null}, "r2scan_gap_at_one_k_point_ev": 0.061, "largest_force_left_ev_angstrom": 1.242, "structure_from_learned_potential": {"lattice_angstrom": [[9.228, 5.328, 0.0], [-9.228, 5.328, 0.0], [0.0, 0.0, 46.556]], "sites_fractional": [["Si", 0.991, 0.5021, 0.5899], ["Si", 0.164, 0.8375, 0.5896], ["Si", 0.0029, 0.9978, 0.5896], ["Si", 0.1573, 0.3334, 0.5903], ["Si", 0.3313, 0.6669, 0.5897], ["Si", 0.3394, 0.1776, 0.5897], ["Si", 0.498, 0.4973, 0.5872], ["Si", 0.6639, 0.8286, 0.5904], ["Si", 0.5093, 0.0081, 0.5903], ["Si", 0.6732, 0.3425, 0.5876], ["Si", 0.8341, 0.6641, 0.5864], ["Si", 0.8305, 0.1661, 0.587], ["C", 0.165, 0.669, 0.577], ["C", 0.3369, 0.0054, 0.5777], ["C", 0.167, 0.1699, 0.5766], ["C", 0.3293, 0.499, 0.5759], ["C", 0.4999, 0.8353, 0.5766], ["C", 0.5023, 0.3351, 0.574], ["C", 0.6645, 0.6658, 0.5752], ["C", 0.8334, 0.9968, 0.5765], ["C", 0.6671, 0.1708, 0.5741], ["C", 0.8342, 0.5017, 0.5721], ["C", 0.0001, 0.8347, 0.5741], ["C", 0.9967, 0.3362, 0.5754], ["Si", 0.1659, 0.6671, 0.5355], ["Si", 0.3344, 0.0013, 0.5357], ["Si", 0.1667, 0.1675, 0.5353], ["Si", 0.3319, 0.4995, 0.535], ["Si", 0.5, 0.8338, 0.5354], ["Si", 0.5005, 0.3334, 0.5341], ["Si", 0.6661, 0.6667, 0.5346], ["Si", 0.8333, 0.9986, 0.5352], ["Si", 0.6664, 0.1675, 0.5343], ["Si", 0.8337, 0.4999, 0.5334], ["Si", 0.0003, 0.8336, 0.5343], ["Si", 0.9995, 0.3344, 0.5348], ["C", 0.1667, 0.5, 0.5211], ["C", 0.3333, 0.8333, 0.5211], ["C", 0.1667, 1.0, 0.5211], ["C", 0.3333, 0.3333, 0.5211], ["C", 0.5, 0.6667, 0.5211], ["C", 0.5, 0.1667, 0.5211], ["C", 0.6667, 0.5, 0.5211], ["C", 0.8333, 0.8333, 0.5211], ["C", 0.6667, 1.0, 0.5211], ["C", 0.8333, 0.3333, 0.5211], ["C", 0.0, 0.6667, 0.5211], ["C", 0.0, 0.1667, 0.5211], ["Si", 0.1667, 0.5, 0.4805], ["Si", 0.3333, 0.8333, 0.4805], ["Si", 0.1667, 1.0, 0.4805], ["Si", 0.3333, 0.3333, 0.4805], ["Si", 0.5, 0.6667, 0.4805], ["Si", 0.5, 0.1667, 0.4805], ["Si", 0.6667, 0.5, 0.4805], ["Si", 0.8333, 0.8333, 0.4805], ["Si", 0.6667, 1.0, 0.4805], ["Si", 0.8333, 0.3333, 0.4805], ["Si", 0.0, 0.6667, 0.4805], ["Si", 0.0, 0.1667, 0.4805], ["C", 0.1667, 0.6667, 0.4669], ["C", 0.3333, 0.0, 0.4669], ["C", 0.1667, 0.1667, 0.4669], ["C", 0.3333, 0.5, 0.4669], ["C", 0.5, 0.8333, 0.4669], ["C", 0.5, 0.3333, 0.4669], ["C", 0.6667, 0.6667, 0.4669], ["C", 0.8333, 0.0, 0.4669], ["C", 0.6667, 0.1667, 0.4669], ["C", 0.8333, 0.5, 0.4669], ["C", 0.0, 0.8333, 0.4669], ["C", 0.0, 0.3333, 0.4669], ["Si", 0.1667, 0.6667, 0.4264], ["Si", 0.3333, 0.0, 0.4264], ["Si", 0.1667, 0.1667, 0.4264], ["Si", 0.3333, 0.5, 0.4264], ["Si", 0.5, 0.8333, 0.4264], ["Si", 0.5, 0.3333, 0.4264], ["Si", 0.6667, 0.6667, 0.4264], ["Si", 0.8333, 0.0, 0.4264], ["Si", 0.6667, 0.1667, 0.4264], ["Si", 0.8333, 0.5, 0.4264], ["Si", 0.0, 0.8333, 0.4264], ["Si", 0.0, 0.3333, 0.4264], ["C", 1.0, 0.5, 0.413], ["C", 0.1667, 0.8333, 0.413], ["C", 0.0, 0.0, 0.413], ["C", 0.1667, 0.3333, 0.413], ["C", 0.3333, 0.6667, 0.413], ["C", 0.3333, 0.1667, 0.413], ["C", 0.5, 0.5, 0.413], ["C", 0.6667, 0.8333, 0.413], ["C", 0.5, 1.0, 0.413], ["C", 0.6667, 0.3333, 0.413], ["C", 0.8333, 0.6667, 0.413], ["C", 0.8333, 0.1667, 0.413], ["Si", 1.0, 0.5, 0.3723], ["Si", 0.1667, 0.8333, 0.3723], ["Si", 0.0, 0.0, 0.3723], ["Si", 0.1667, 0.3333, 0.3723], ["Si", 0.3333, 0.6667, 0.3723], ["Si", 0.3333, 0.1667, 0.3723], ["Si", 0.5, 0.5, 0.3723], ["Si", 0.6667, 0.8333, 0.3723], ["Si", 0.5, 1.0, 0.3723], ["Si", 0.6667, 0.3333, 0.3723], ["Si", 0.8333, 0.6667, 0.3723], ["Si", 0.8333, 0.1667, 0.3723], ["C", 0.1667, 0.6667, 0.3588], ["C", 0.3333, 0.0, 0.3588], ["C", 0.1667, 0.1667, 0.3588], ["C", 0.3333, 0.5, 0.3588], ["C", 0.5, 0.8333, 0.3588], ["C", 0.5, 0.3333, 0.3588], ["C", 0.6667, 0.6667, 0.3588], ["C", 0.8333, 0.0, 0.3588], ["C", 0.6667, 0.1667, 0.3588], ["C", 0.8333, 0.5, 0.3588], ["C", 0.0, 0.8333, 0.3588], ["C", 0.0, 0.3333, 0.3588], ["H", 0.1667, 0.6667, 0.3358], ["H", 0.3333, 0.0, 0.3358], ["H", 0.1667, 0.1667, 0.3358], ["H", 0.3333, 0.5, 0.3358], ["H", 0.5, 0.8333, 0.3358], ["H", 0.5, 0.3333, 0.3358], ["H", 0.6667, 0.6667, 0.3358], ["H", 0.8333, 0.0, 0.3358], ["H", 0.6667, 0.1667, 0.3358], ["H", 0.8333, 0.5, 0.3358], ["H", 0.0, 0.8333, 0.3358], ["H", 0.0, 0.3333, 0.3358], ["Si", 0.0039, 0.5027, 0.9997], ["Si", 0.1607, 0.8362, 0.9999], ["Si", 0.9992, 0.9966, 0.0017], ["Si", 0.1673, 0.3292, 0.0005], ["Si", 0.3254, 0.6622, 0.9986], ["Si", 0.3306, 0.1719, 0.9993], ["Si", 0.5044, 0.5056, 0.9994], ["Si", 0.6675, 0.8342, 0.9995], ["Si", 0.4995, 0.0002, 0.9983], ["Si", 0.6652, 0.3334, 0.9987], ["Si", 0.8328, 0.6664, 0.0038], ["Si", 0.8313, 0.1663, 0.9985], ["C", 0.1661, 0.6712, 0.0138], ["C", 0.3323, 0.0031, 0.012], ["C", 0.1646, 0.1645, 0.0149], ["C", 0.3334, 0.4998, 0.0132], ["C", 0.4967, 0.8304, 0.0122], ["C", 0.5005, 0.3358, 0.013], ["C", 0.6661, 0.669, 0.0151], ["C", 0.8328, 0.0008, 0.0135], ["C", 0.6653, 0.1677, 0.0131], ["C", 0.8336, 0.4966, 0.0136], ["C", 0.9986, 0.8329, 0.0163], ["C", 0.0009, 0.3333, 0.0129], ["Si", 0.1668, 0.6678, 0.0538], ["Si", 0.3334, 0.0008, 0.0531], ["Si", 0.1664, 0.1663, 0.0545], ["Si", 0.3337, 0.5003, 0.0535], ["Si", 0.4991, 0.8325, 0.0531], ["Si", 0.5002, 0.3336, 0.0535], ["Si", 0.666, 0.6673, 0.0545], ["Si", 0.833, 0.0002, 0.0537], ["Si", 0.6664, 0.167, 0.0533], ["Si", 0.8333, 0.4983, 0.054], ["Si", 0.0002, 0.8335, 0.0552], ["Si", 0.9999, 0.333, 0.0534], ["C", 0.1667, 0.5, 0.0675], ["C", 0.3333, 0.8333, 0.0675], ["C", 0.1667, 1.0, 0.0675], ["C", 0.3333, 0.3333, 0.0675], ["C", 0.5, 0.6667, 0.0675], ["C", 0.5, 0.1667, 0.0675], ["C", 0.6667, 0.5, 0.0675], ["C", 0.8333, 0.8333, 0.0675], ["C", 0.6667, 1.0, 0.0675], ["C", 0.8333, 0.3333, 0.0675], ["C", 0.0, 0.6667, 0.0675], ["C", 0.0, 0.1667, 0.0675], ["Si", 0.1667, 0.5, 0.1082], ["Si", 0.3333, 0.8333, 0.1082], ["Si", 0.1667, 1.0, 0.1082], ["Si", 0.3333, 0.3333, 0.1082], ["Si", 0.5, 0.6667, 0.1082], ["Si", 0.5, 0.1667, 0.1082], ["Si", 0.6667, 0.5, 0.1082], ["Si", 0.8333, 0.8333, 0.1082], ["Si", 0.6667, 1.0, 0.1082], ["Si", 0.8333, 0.3333, 0.1082], ["Si", 0.0, 0.6667, 0.1082], ["Si", 0.0, 0.1667, 0.1082], ["C", 0.1667, 0.6667, 0.1217], ["C", 0.3333, 0.0, 0.1217], ["C", 0.1667, 0.1667, 0.1217], ["C", 0.3333, 0.5, 0.1217], ["C", 0.5, 0.8333, 0.1217], ["C", 0.5, 0.3333, 0.1217], ["C", 0.6667, 0.6667, 0.1217], ["C", 0.8333, 0.0, 0.1217], ["C", 0.6667, 0.1667, 0.1217], ["C", 0.8333, 0.5, 0.1217], ["C", 0.0, 0.8333, 0.1217], ["C", 0.0, 0.3333, 0.1217], ["Si", 0.1667, 0.6667, 0.1623], ["Si", 0.3333, 0.0, 0.1623], ["Si", 0.1667, 0.1667, 0.1623], ["Si", 0.3333, 0.5, 0.1623], ["Si", 0.5, 0.8333, 0.1623], ["Si", 0.5, 0.3333, 0.1623], ["Si", 0.6667, 0.6667, 0.1623], ["Si", 0.8333, 0.0, 0.1623], ["Si", 0.6667, 0.1667, 0.1623], ["Si", 0.8333, 0.5, 0.1623], ["Si", 0.0, 0.8333, 0.1623], ["Si", 0.0, 0.3333, 0.1623], ["C", 1.0, 0.5, 0.1757], ["C", 0.1667, 0.8333, 0.1757], ["C", 0.0, 0.0, 0.1757], ["C", 0.1667, 0.3333, 0.1757], ["C", 0.3333, 0.6667, 0.1757], ["C", 0.3333, 0.1667, 0.1757], ["C", 0.5, 0.5, 0.1757], ["C", 0.6667, 0.8333, 0.1757], ["C", 0.5, 1.0, 0.1757], ["C", 0.6667, 0.3333, 0.1757], ["C", 0.8333, 0.6667, 0.1757], ["C", 0.8333, 0.1667, 0.1757], ["Si", 1.0, 0.5, 0.2163], ["Si", 0.1667, 0.8333, 0.2163], ["Si", 0.0, 0.0, 0.2163], ["Si", 0.1667, 0.3333, 0.2163], ["Si", 0.3333, 0.6667, 0.2163], ["Si", 0.3333, 0.1667, 0.2163], ["Si", 0.5, 0.5, 0.2163], ["Si", 0.6667, 0.8333, 0.2163], ["Si", 0.5, 1.0, 0.2163], ["Si", 0.6667, 0.3333, 0.2163], ["Si", 0.8333, 0.6667, 0.2163], ["Si", 0.8333, 0.1667, 0.2163], ["C", 0.1667, 0.6667, 0.2299], ["C", 0.3333, 0.0, 0.2299], ["C", 0.1667, 0.1667, 0.2299], ["C", 0.3333, 0.5, 0.2299], ["C", 0.5, 0.8333, 0.2299], ["C", 0.5, 0.3333, 0.2299], ["C", 0.6667, 0.6667, 0.2299], ["C", 0.8333, 0.0, 0.2299], ["C", 0.6667, 0.1667, 0.2299], ["C", 0.8333, 0.5, 0.2299], ["C", 0.0, 0.8333, 0.2299], ["C", 0.0, 0.3333, 0.2299], ["H", 0.1667, 0.6667, 0.2529], ["H", 0.3333, 0.0, 0.2529], ["H", 0.1667, 0.1667, 0.2529], ["H", 0.3333, 0.5, 0.2529], ["H", 0.5, 0.8333, 0.2529], ["H", 0.5, 0.3333, 0.2529], ["H", 0.6667, 0.6667, 0.2529], ["H", 0.8333, 0.0, 0.2529], ["H", 0.6667, 0.1667, 0.2529], ["H", 0.8333, 0.5, 0.2529], ["H", 0.0, 0.8333, 0.2529], ["H", 0.0, 0.3333, 0.2529], ["O", 0.1991, 0.7009, 0.7865], ["B", 0.1085, 0.9415, 0.6383], ["B", 0.4871, 0.4354, 0.6923], ["O", 0.3246, 0.656, 0.6246], ["B", 0.8278, 0.5128, 0.6325], ["B", 0.1552, 0.5466, 0.95], ["O", 0.1635, 0.0471, 0.8232], ["O", 0.8021, 0.521, 0.6632], ["O", 0.1348, 0.2487, 0.833], ["B", 0.3573, 0.6287, 0.865], ["Sn", 0.6564, 0.9041, 0.7753], ["O", 0.8287, 0.3421, 0.8016], ["O", 0.6754, 0.8326, 0.9644], ["O", 0.8116, 0.151, 0.6214], ["O", 0.9575, 0.8204, 0.9285], ["O", 0.4058, 0.4277, 0.7149], ["O", 0.7111, 0.1025, 0.7871], ["O", 0.6722, 0.7175, 0.7458], ["O", 0.5252, 0.5227, 0.965], ["B", 0.7199, 0.297, 0.8214], ["B", 0.2654, 0.2738, 0.9502], ["O", 0.2021, 0.8059, 0.9073], ["B", 0.7487, 0.1092, 0.843], ["B", 0.8356, 0.2555, 0.6774], ["O", 0.5033, 0.9984, 0.9643], ["O", 0.9577, 0.2654, 0.7714], ["O", 0.3537, 0.9319, 0.7113], ["O", 0.0565, 0.3728, 0.8644], ["Sn", 0.3082, 0.7989, 0.8218], ["O", 0.1316, 0.842, 0.9655], ["Sn", 0.6993, 0.5406, 0.7441], ["O", 0.8899, 0.1459, 0.8417], ["O", 0.3505, 0.727, 0.8847], ["O", 0.0143, 0.0955, 0.7926], ["B", 0.7411, 0.5168, 0.8925], ["O", 0.1241, 0.4565, 0.7184], ["B", 0.0311, 0.8741, 0.9536], ["O", 0.3536, 0.5098, 0.8757], ["O", 0.0425, 0.9901, 0.8788], ["O", 0.18, 0.3163, 0.966], ["B", 0.6884, 0.1099, 0.6369], ["O", 0.0243, 0.9891, 0.6246], ["O", 0.6283, 0.5006, 0.7834], ["Sn", 0.037, 0.8103, 0.8893], ["B", 0.409, 0.0771, 0.7062], ["O", 0.4136, 0.1811, 0.8738], ["O", 0.3214, 0.1968, 0.9649], ["B", 0.0274, 0.2652, 0.8459], ["O", 0.6319, 0.41, 0.8773], ["O", 0.1558, 0.858, 0.6244], ["O", 0.7641, 0.9626, 0.739], ["O", 0.5516, 0.2513, 0.9174], ["O", 0.7107, 0.1466, 0.6649], ["O", 0.1148, 0.8748, 0.7216], ["O", 0.823, 0.1598, 0.9645], ["B", 0.6411, 0.3596, 0.9354], ["B", 0.4323, 0.3507, 0.6378], ["O", 0.4779, 0.6584, 0.6622], ["B", 0.8335, 0.2344, 0.7856], ["O", 0.6487, 0.9647, 0.8443], ["O", 0.8366, 0.668, 0.9697], ["O", 0.7253, 0.5001, 0.9235], ["B", 0.6126, 0.7179, 0.6489], ["B", 0.1032, 0.1281, 0.816], ["O", 0.2929, 0.307, 0.9227], ["O", 0.8594, 0.6258, 0.8806], ["O", 0.3599, 0.2158, 0.6249], ["B", 0.2098, 0.8315, 0.7137], ["Sn", 0.3729, 0.1587, 0.8318], ["O", 0.0277, 0.5114, 0.9653], ["O", 0.8393, 0.6435, 0.6202], ["B", 0.5501, 0.3851, 0.7997], ["O", 0.3192, 0.1327, 0.7011], ["B", 0.6826, 0.8583, 0.8367], ["O", 0.9103, 0.664, 0.7398], ["B", 0.1985, 0.0916, 0.6842], ["B", 0.7123, 0.8015, 0.8868], ["O", 0.305, 0.6582, 0.7442], ["B", 0.2511, 0.7691, 0.8837], ["B", 0.969, 0.7927, 0.7262], ["O", 0.1426, 0.4976, 0.9234], ["O", 0.4399, 0.3629, 0.6669], ["Sn", 0.6635, 0.0443, 0.9338], ["O", 0.0056, 0.1668, 0.9039], ["O", 0.9753, 0.3114, 0.6666], ["O", 0.7157, 0.6952, 0.6614], ["O", 0.6873, 0.7738, 0.8584], ["O", 0.6602, 0.3366, 0.9635], ["O", 0.4163, 0.007, 0.8223], ["O", 0.6493, 0.8077, 0.6253], ["B", 0.6841, 0.2742, 0.7159], ["O", 0.7053, 0.8308, 0.8096], ["O", 0.1337, 0.2143, 0.7509], ["B", 0.5282, 0.2794, 0.8887], ["O", 0.2264, 0.4873, 0.6632], ["O", 0.6378, 0.5179, 0.6977], ["O", 0.6856, 0.3517, 0.7393], ["O", 0.6348, 0.688, 0.9052], ["O", 0.8897, 0.8562, 0.7173], ["O", 0.8109, 0.9326, 0.8984], ["B", 0.9573, 0.0343, 0.8932], ["B", 0.3128, 0.7209, 0.7696], ["O", 0.9584, 0.5024, 0.6243], ["O", 0.1254, 0.3256, 0.6249], ["Sn", 0.1779, 0.3703, 0.8978], ["O", 0.7055, 0.2105, 0.8444], ["O", 0.8133, 0.3022, 0.7033], ["O", 0.4465, 0.8117, 0.7825], ["O", 0.1545, 0.977, 0.6657], ["O", 0.3679, 0.6632, 0.8365], ["O", 0.1288, 0.1694, 0.6857], ["O", 0.4041, 0.3077, 0.8025], ["B", 0.7744, 0.8429, 0.7324], ["O", 0.0061, 0.9767, 0.9672], ["B", 0.7261, 0.5816, 0.6722], ["B", 0.3434, 0.5999, 0.6495], ["B", 0.1958, 0.5992, 0.7236], ["O", 0.6954, 0.3742, 0.622], ["O", 0.5536, 0.1629, 0.707], ["Sn", 0.191, 0.3202, 0.715], ["Sn", 0.7001, 0.6786, 0.9433], ["B", 0.0339, 0.193, 0.7709], ["O", 0.1811, 0.7756, 0.8582], ["B", 0.0992, 0.3741, 0.6508], ["O", 0.4865, 0.4778, 0.6224], ["O", 0.5496, 0.0325, 0.6251], ["O", 0.1618, 0.6883, 0.7091], ["O", 0.6124, 0.3317, 0.8201], ["O", 0.289, 0.633, 0.9643]]}, "structure_after_r2scan": {"lattice_angstrom": [[9.228, 5.328, 0.0], [-9.228, 5.328, 0.0], [0.0, 0.0, 46.556]], "sites_fractional": [["Si", 0.9925, 0.5009, 0.5893], ["Si", 0.1649, 0.8347, 0.5887], ["Si", 0.0052, 0.9966, 0.5902], ["Si", 0.1571, 0.3329, 0.591], ["Si", 0.3323, 0.667, 0.5894], ["Si", 0.3384, 0.1748, 0.5893], ["Si", 0.4969, 0.4943, 0.5879], ["Si", 0.6639, 0.8276, 0.5905], ["Si", 0.5084, 0.0075, 0.5898], ["Si", 0.6735, 0.3416, 0.5873], ["Si", 0.8355, 0.6642, 0.5861], ["Si", 0.8301, 0.1641, 0.5873], ["C", 0.1655, 0.667, 0.5764], ["C", 0.3363, 0.0036, 0.5772], ["C", 0.1666, 0.1693, 0.5769], ["C", 0.3293, 0.4979, 0.5763], ["C", 0.5004, 0.8348, 0.5765], ["C", 0.5016, 0.3334, 0.574], ["C", 0.6637, 0.6635, 0.5756], ["C", 0.8344, 0.9952, 0.577], ["C", 0.6675, 0.1698, 0.574], ["C", 0.8345, 0.5007, 0.5718], ["C", 0.0004, 0.8337, 0.5739], ["C", 0.9963, 0.3339, 0.5755], ["Si", 0.1661, 0.6667, 0.5352], ["Si", 0.3347, 0.0013, 0.5354], ["Si", 0.1668, 0.1676, 0.5355], ["Si", 0.3322, 0.4993, 0.5352], ["Si", 0.5005, 0.8342, 0.5354], ["Si", 0.5007, 0.3334, 0.5342], ["Si", 0.6661, 0.6663, 0.5348], ["Si", 0.8339, 0.9986, 0.5354], ["Si", 0.6669, 0.1679, 0.5343], ["Si", 0.834, 0.5001, 0.5332], ["Si", 0.0003, 0.8338, 0.5342], ["Si", 0.9996, 0.3342, 0.535], ["C", 0.1667, 0.5, 0.5211], ["C", 0.3333, 0.8333, 0.5211], ["C", 0.1667, 1.0, 0.5211], ["C", 0.3333, 0.3333, 0.5211], ["C", 0.5, 0.6667, 0.5211], ["C", 0.5, 0.1667, 0.5211], ["C", 0.6667, 0.5, 0.5211], ["C", 0.8333, 0.8333, 0.5211], ["C", 0.6667, 1.0, 0.5211], ["C", 0.8333, 0.3333, 0.5211], ["C", 0.0, 0.6667, 0.5211], ["C", 0.0, 0.1667, 0.5211], ["Si", 0.1667, 0.5, 0.4805], ["Si", 0.3333, 0.8333, 0.4805], ["Si", 0.1667, 1.0, 0.4805], ["Si", 0.3333, 0.3333, 0.4805], ["Si", 0.5, 0.6667, 0.4805], ["Si", 0.5, 0.1667, 0.4805], ["Si", 0.6667, 0.5, 0.4805], ["Si", 0.8333, 0.8333, 0.4805], ["Si", 0.6667, 1.0, 0.4805], ["Si", 0.8333, 0.3333, 0.4805], ["Si", 0.0, 0.6667, 0.4805], ["Si", 0.0, 0.1667, 0.4805], ["C", 0.1667, 0.6667, 0.4669], ["C", 0.3333, 0.0, 0.4669], ["C", 0.1667, 0.1667, 0.4669], ["C", 0.3333, 0.5, 0.4669], ["C", 0.5, 0.8333, 0.4669], ["C", 0.5, 0.3333, 0.4669], ["C", 0.6667, 0.6667, 0.4669], ["C", 0.8333, 0.0, 0.4669], ["C", 0.6667, 0.1667, 0.4669], ["C", 0.8333, 0.5, 0.4669], ["C", 0.0, 0.8333, 0.4669], ["C", 0.0, 0.3333, 0.4669], ["Si", 0.1667, 0.6667, 0.4264], ["Si", 0.3333, 0.0, 0.4264], ["Si", 0.1667, 0.1667, 0.4264], ["Si", 0.3333, 0.5, 0.4264], ["Si", 0.5, 0.8333, 0.4264], ["Si", 0.5, 0.3333, 0.4264], ["Si", 0.6667, 0.6667, 0.4264], ["Si", 0.8333, 0.0, 0.4264], ["Si", 0.6667, 0.1667, 0.4264], ["Si", 0.8333, 0.5, 0.4264], ["Si", 0.0, 0.8333, 0.4264], ["Si", 0.0, 0.3333, 0.4264], ["C", 1.0, 0.5, 0.413], ["C", 0.1667, 0.8333, 0.413], ["C", 0.0, 0.0, 0.413], ["C", 0.1667, 0.3333, 0.413], ["C", 0.3333, 0.6667, 0.413], ["C", 0.3333, 0.1667, 0.413], ["C", 0.5, 0.5, 0.413], ["C", 0.6667, 0.8333, 0.413], ["C", 0.5, 1.0, 0.413], ["C", 0.6667, 0.3333, 0.413], ["C", 0.8333, 0.6667, 0.413], ["C", 0.8333, 0.1667, 0.413], ["Si", 1.0, 0.5, 0.3723], ["Si", 0.1667, 0.8333, 0.3723], ["Si", 0.0, 0.0, 0.3723], ["Si", 0.1667, 0.3333, 0.3723], ["Si", 0.3333, 0.6667, 0.3723], ["Si", 0.3333, 0.1667, 0.3723], ["Si", 0.5, 0.5, 0.3723], ["Si", 0.6667, 0.8333, 0.3723], ["Si", 0.5, 1.0, 0.3723], ["Si", 0.6667, 0.3333, 0.3723], ["Si", 0.8333, 0.6667, 0.3723], ["Si", 0.8333, 0.1667, 0.3723], ["C", 0.1667, 0.6667, 0.3588], ["C", 0.3333, 0.0, 0.3588], ["C", 0.1667, 0.1667, 0.3588], ["C", 0.3333, 0.5, 0.3588], ["C", 0.5, 0.8333, 0.3588], ["C", 0.5, 0.3333, 0.3588], ["C", 0.6667, 0.6667, 0.3588], ["C", 0.8333, 0.0, 0.3588], ["C", 0.6667, 0.1667, 0.3588], ["C", 0.8333, 0.5, 0.3588], ["C", 0.0, 0.8333, 0.3588], ["C", 0.0, 0.3333, 0.3588], ["H", 0.1667, 0.6667, 0.3358], ["H", 0.3333, 0.0, 0.3358], ["H", 0.1667, 0.1667, 0.3358], ["H", 0.3333, 0.5, 0.3358], ["H", 0.5, 0.8333, 0.3358], ["H", 0.5, 0.3333, 0.3358], ["H", 0.6667, 0.6667, 0.3358], ["H", 0.8333, 0.0, 0.3358], ["H", 0.6667, 0.1667, 0.3358], ["H", 0.8333, 0.5, 0.3358], ["H", 0.0, 0.8333, 0.3358], ["H", 0.0, 0.3333, 0.3358], ["Si", 0.0037, 0.502, 0.9999], ["Si", 0.1599, 0.8346, 0.9992], ["Si", 0.9994, 0.9958, 0.0017], ["Si", 0.1681, 0.3282, 0.0001], ["Si", 0.3234, 0.6594, 0.9984], ["Si", 0.3304, 0.1703, 0.9987], ["Si", 0.5017, 0.5012, 0.9996], ["Si", 0.6672, 0.8315, 0.001], ["Si", 0.5012, 0.9982, 0.9978], ["Si", 0.6668, 0.3328, 0.9992], ["Si", 0.8341, 0.6646, 0.0036], ["Si", 0.8352, 0.1671, 0.9996], ["C", 0.166, 0.6706, 0.0133], ["C", 0.3341, 0.0015, 0.0101], ["C", 0.1649, 0.1633, 0.0144], ["C", 0.3332, 0.4986, 0.0127], ["C", 0.4975, 0.8296, 0.011], ["C", 0.5007, 0.3337, 0.0124], ["C", 0.6662, 0.6666, 0.014], ["C", 0.8321, 0.9994, 0.0129], ["C", 0.6666, 0.1654, 0.0119], ["C", 0.8337, 0.4961, 0.0134], ["C", 0.9987, 0.8318, 0.0157], ["C", 0.002, 0.3327, 0.0125], ["Si", 0.1665, 0.6679, 0.0538], ["Si", 0.3334, 0.0003, 0.053], ["Si", 0.1664, 0.166, 0.0543], ["Si", 0.3334, 0.5, 0.0536], ["Si", 0.4986, 0.832, 0.0533], ["Si", 0.4998, 0.333, 0.0535], ["Si", 0.666, 0.6667, 0.0546], ["Si", 0.8332, 0.0, 0.0541], ["Si", 0.6664, 0.1666, 0.0535], ["Si", 0.8335, 0.4985, 0.0541], ["Si", 0.0003, 0.8332, 0.0551], ["Si", 0.0004, 0.3332, 0.0537], ["C", 0.1667, 0.5, 0.0675], ["C", 0.3333, 0.8333, 0.0675], ["C", 0.1667, 1.0, 0.0675], ["C", 0.3333, 0.3333, 0.0675], ["C", 0.5, 0.6667, 0.0675], ["C", 0.5, 0.1667, 0.0675], ["C", 0.6667, 0.5, 0.0675], ["C", 0.8333, 0.8333, 0.0675], ["C", 0.6667, 1.0, 0.0675], ["C", 0.8333, 0.3333, 0.0675], ["C", 0.0, 0.6667, 0.0675], ["C", 0.0, 0.1667, 0.0675], ["Si", 0.1667, 0.5, 0.1082], ["Si", 0.3333, 0.8333, 0.1082], ["Si", 0.1667, 1.0, 0.1082], ["Si", 0.3333, 0.3333, 0.1082], ["Si", 0.5, 0.6667, 0.1082], ["Si", 0.5, 0.1667, 0.1082], ["Si", 0.6667, 0.5, 0.1082], ["Si", 0.8333, 0.8333, 0.1082], ["Si", 0.6667, 1.0, 0.1082], ["Si", 0.8333, 0.3333, 0.1082], ["Si", 0.0, 0.6667, 0.1082], ["Si", 0.0, 0.1667, 0.1082], ["C", 0.1667, 0.6667, 0.1217], ["C", 0.3333, 0.0, 0.1217], ["C", 0.1667, 0.1667, 0.1217], ["C", 0.3333, 0.5, 0.1217], ["C", 0.5, 0.8333, 0.1217], ["C", 0.5, 0.3333, 0.1217], ["C", 0.6667, 0.6667, 0.1217], ["C", 0.8333, 0.0, 0.1217], ["C", 0.6667, 0.1667, 0.1217], ["C", 0.8333, 0.5, 0.1217], ["C", 0.0, 0.8333, 0.1217], ["C", 0.0, 0.3333, 0.1217], ["Si", 0.1667, 0.6667, 0.1623], ["Si", 0.3333, 0.0, 0.1623], ["Si", 0.1667, 0.1667, 0.1623], ["Si", 0.3333, 0.5, 0.1623], ["Si", 0.5, 0.8333, 0.1623], ["Si", 0.5, 0.3333, 0.1623], ["Si", 0.6667, 0.6667, 0.1623], ["Si", 0.8333, 0.0, 0.1623], ["Si", 0.6667, 0.1667, 0.1623], ["Si", 0.8333, 0.5, 0.1623], ["Si", 0.0, 0.8333, 0.1623], ["Si", 0.0, 0.3333, 0.1623], ["C", 1.0, 0.5, 0.1757], ["C", 0.1667, 0.8333, 0.1757], ["C", 0.0, 0.0, 0.1757], ["C", 0.1667, 0.3333, 0.1757], ["C", 0.3333, 0.6667, 0.1757], ["C", 0.3333, 0.1667, 0.1757], ["C", 0.5, 0.5, 0.1757], ["C", 0.6667, 0.8333, 0.1757], ["C", 0.5, 1.0, 0.1757], ["C", 0.6667, 0.3333, 0.1757], ["C", 0.8333, 0.6667, 0.1757], ["C", 0.8333, 0.1667, 0.1757], ["Si", 1.0, 0.5, 0.2163], ["Si", 0.1667, 0.8333, 0.2163], ["Si", 0.0, 0.0, 0.2163], ["Si", 0.1667, 0.3333, 0.2163], ["Si", 0.3333, 0.6667, 0.2163], ["Si", 0.3333, 0.1667, 0.2163], ["Si", 0.5, 0.5, 0.2163], ["Si", 0.6667, 0.8333, 0.2163], ["Si", 0.5, 1.0, 0.2163], ["Si", 0.6667, 0.3333, 0.2163], ["Si", 0.8333, 0.6667, 0.2163], ["Si", 0.8333, 0.1667, 0.2163], ["C", 0.1667, 0.6667, 0.2299], ["C", 0.3333, 0.0, 0.2299], ["C", 0.1667, 0.1667, 0.2299], ["C", 0.3333, 0.5, 0.2299], ["C", 0.5, 0.8333, 0.2299], ["C", 0.5, 0.3333, 0.2299], ["C", 0.6667, 0.6667, 0.2299], ["C", 0.8333, 0.0, 0.2299], ["C", 0.6667, 0.1667, 0.2299], ["C", 0.8333, 0.5, 0.2299], ["C", 0.0, 0.8333, 0.2299], ["C", 0.0, 0.3333, 0.2299], ["H", 0.1667, 0.6667, 0.2529], ["H", 0.3333, 0.0, 0.2529], ["H", 0.1667, 0.1667, 0.2529], ["H", 0.3333, 0.5, 0.2529], ["H", 0.5, 0.8333, 0.2529], ["H", 0.5, 0.3333, 0.2529], ["H", 0.6667, 0.6667, 0.2529], ["H", 0.8333, 0.0, 0.2529], ["H", 0.6667, 0.1667, 0.2529], ["H", 0.8333, 0.5, 0.2529], ["H", 0.0, 0.8333, 0.2529], ["H", 0.0, 0.3333, 0.2529], ["O", 0.2132, 0.674, 0.7854], ["B", 0.1123, 0.9305, 0.6384], ["B", 0.4876, 0.4111, 0.6926], ["O", 0.3276, 0.6618, 0.6241], ["B", 0.832, 0.512, 0.6321], ["B", 0.1509, 0.5454, 0.9501], ["O", 0.1906, 0.0403, 0.84], ["O", 0.8098, 0.5227, 0.6627], ["O", 0.1289, 0.2252, 0.8456], ["B", 0.3525, 0.6277, 0.8664], ["Sn", 0.6702, 0.8659, 0.7746], ["O", 0.8364, 0.3115, 0.7954], ["O", 0.6775, 0.8316, 0.9628], ["O", 0.8061, 0.1459, 0.6216], ["O", 0.9553, 0.8258, 0.9273], ["O", 0.4238, 0.3899, 0.7188], ["O", 0.7309, 0.0669, 0.786], ["O", 0.6754, 0.7, 0.7447], ["O", 0.5186, 0.5152, 0.9642], ["B", 0.7262, 0.2768, 0.8143], ["B", 0.2564, 0.2628, 0.9496], ["O", 0.1992, 0.8218, 0.9027], ["B", 0.7378, 0.0834, 0.8393], ["B", 0.833, 0.2562, 0.6782], ["O", 0.5153, 0.9936, 0.9617], ["O", 0.9863, 0.224, 0.7761], ["O", 0.3454, 0.8655, 0.715], ["O", 0.021, 0.345, 0.8684], ["Sn", 0.3188, 0.7889, 0.8197], ["O", 0.1286, 0.8416, 0.9643], ["Sn", 0.6753, 0.5048, 0.7416], ["O", 0.8791, 0.1222, 0.8418], ["O", 0.352, 0.7354, 0.8847], ["O", 0.0476, 0.0716, 0.8044], ["B", 0.7516, 0.5055, 0.8917], ["O", 0.1347, 0.3972, 0.7194], ["B", 0.0281, 0.8745, 0.9533], ["O", 0.3328, 0.5033, 0.8775], ["O", 0.9704, 0.9618, 0.8778], ["O", 0.1798, 0.3151, 0.9651], ["B", 0.6839, 0.1178, 0.6365], ["O", 0.0324, 0.9849, 0.6249], ["O", 0.5883, 0.4746, 0.7796], ["Sn", 0.0258, 0.8171, 0.8879], ["B", 0.4137, 0.0132, 0.7101], ["O", 0.463, 0.1436, 0.8742], ["O", 0.3194, 0.1929, 0.9639], ["B", 0.009, 0.24, 0.8508], ["O", 0.6549, 0.3881, 0.8764], ["O", 0.1577, 0.8488, 0.6234], ["O", 0.8057, 0.9472, 0.7412], ["O", 0.6034, 0.2334, 0.9169], ["O", 0.7049, 0.168, 0.6635], ["O", 0.1047, 0.8166, 0.7194], ["O", 0.8375, 0.1609, 0.9635], ["B", 0.6645, 0.3492, 0.9353], ["B", 0.4254, 0.3398, 0.6382], ["O", 0.4741, 0.6551, 0.6621], ["B", 0.8532, 0.1974, 0.7851], ["O", 0.6354, 0.9397, 0.8405], ["O", 0.8399, 0.6674, 0.9687], ["O", 0.7255, 0.49, 0.9225], ["B", 0.6083, 0.7135, 0.6488], ["B", 0.1215, 0.1105, 0.8301], ["O", 0.2687, 0.2796, 0.9209], ["O", 0.8598, 0.6233, 0.8798], ["O", 0.3575, 0.2077, 0.6246], ["B", 0.2004, 0.7676, 0.7172], ["Sn", 0.4036, 0.1433, 0.8339], ["O", 0.024, 0.5097, 0.9651], ["O", 0.8456, 0.6435, 0.6197], ["B", 0.5397, 0.3698, 0.7992], ["O", 0.3386, 0.0814, 0.7019], ["B", 0.6731, 0.8326, 0.8366], ["O", 0.8889, 0.6151, 0.7384], ["B", 0.21, 0.0497, 0.6882], ["B", 0.6799, 0.7847, 0.889], ["O", 0.3097, 0.5923, 0.7477], ["B", 0.2521, 0.7769, 0.8804], ["B", 0.9584, 0.7412, 0.724], ["O", 0.1368, 0.4989, 0.923], ["O", 0.4244, 0.3441, 0.6677], ["Sn", 0.6841, 0.0032, 0.9419], ["O", 0.9724, 0.1479, 0.9086], ["O", 0.9701, 0.31, 0.6668], ["O", 0.7111, 0.6866, 0.66], ["O", 0.6749, 0.759, 0.8608], ["O", 0.6693, 0.3365, 0.9637], ["O", 0.417, 0.995, 0.8123], ["O", 0.6457, 0.8045, 0.6254], ["B", 0.6691, 0.2284, 0.7181], ["O", 0.7054, 0.7963, 0.8112], ["O", 0.1755, 0.179, 0.7627], ["B", 0.5709, 0.253, 0.8886], ["O", 0.2186, 0.4974, 0.6626], ["O", 0.6366, 0.5059, 0.6955], ["O", 0.6388, 0.3068, 0.737], ["O", 0.6175, 0.6704, 0.907], ["O", 0.8872, 0.812, 0.7137], ["O", 0.7558, 0.9275, 0.9016], ["B", 0.9125, 0.0203, 0.8965], ["B", 0.3256, 0.6805, 0.7701], ["O", 0.96, 0.4989, 0.6236], ["O", 0.1246, 0.3256, 0.6257], ["Sn", 0.1594, 0.3582, 0.8994], ["O", 0.6959, 0.1849, 0.8372], ["O", 0.8058, 0.2824, 0.7058], ["O", 0.4606, 0.784, 0.7803], ["O", 0.1574, 0.955, 0.6659], ["O", 0.377, 0.6599, 0.8377], ["O", 0.1414, 0.1244, 0.6956], ["O", 0.4022, 0.2966, 0.8102], ["B", 0.7908, 0.8209, 0.7314], ["O", 0.0011, 0.9747, 0.9668], ["B", 0.7277, 0.578, 0.6711], ["B", 0.3399, 0.6046, 0.6495], ["B", 0.1979, 0.5373, 0.7278], ["O", 0.6971, 0.3754, 0.6215], ["O", 0.5602, 0.0868, 0.7136], ["Sn", 0.2107, 0.2695, 0.7254], ["Sn", 0.6931, 0.6571, 0.9437], ["B", 0.0675, 0.159, 0.7811], ["O", 0.1891, 0.7734, 0.8541], ["B", 0.0962, 0.3778, 0.6514], ["O", 0.4815, 0.4686, 0.6232], ["O", 0.546, 0.0369, 0.6246], ["O", 0.1499, 0.6227, 0.7165], ["O", 0.6274, 0.3224, 0.8134], ["O", 0.2857, 0.6314, 0.9637]]}, "definitions": "The barrier for holes is the channel's valence edge less the insulator's, and that for electrons is the insulator's conduction edge less the channel's. By our own rule, the glass's valence edge passes over one filled level for every 20 anions, which in oxides usually puts it 0.2 to 0.7 eV under the highest, and with nitrogen can put it further. Its conduction edge passes over up to as many empty levels that are spread over fewer than ten atoms.", "notes_on_the_results": {"why_null": "Most of this design's stacks have no gap, so charge can cross their interfaces and pin the line-up. The mean barriers are left null, as are those of each stack with no gap."}, "run_times": ["r²SCAN and HSE06 on the channel's crystal (8 atoms): 8 s on 16 vCPUs (Intel Xeon).", "melt, quench and vibrations of the glass with PET-MAD, 6 runs (130 atoms): 2,606 to 3,241 s each on 4 vCPUs (AMD EPYC).", "r²SCAN relaxation of the glass in the DFT code, 6 runs (130 atoms): 393 to 1,575 s each on 16 vCPUs (Intel Xeon).", "levels of the glass in the DFT code, once with HSE06 and twice with dielectric-dependent PBE0, 6 runs (130 atoms): 357 to 1,425 s each on 16 vCPUs (Intel Xeon).", "melt and quench of the insulator on the channel with PET-MAD, 10 runs (297 atoms): 639 to 1,884 s each on 16 vCPUs (AMD EPYC, Intel Xeon).", "r²SCAN relaxation of the stack in the DFT code, 10 runs (393 atoms): 293 to 904 s each on 16 vCPUs (Intel Xeon)."]}